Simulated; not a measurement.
{"reaction": "Y(mmp)3 → Y(mmp)2 + mmp", "what": "Loss of mmp from tris(1-methoxy-2-methyl-2-propoxo)yttrium as a radical, in the gas", "ligands": {"mmp": "1-methoxy-2-methyl-2-propoxo"}, "about": "Each species is calculated as one uncharged molecule in vacuum, in its lowest form found, whatever its form in a real solid, liquid or vapour. Molecules are chosen to fill series, and some have never been made.", "series": ["Loss of mmp from M(mmp)3 as a radical, in the gas", "Loss of X from YX3 as a radical, in the gas"], "method": {"program": "The DFT code, in Gaussian basis sets, with all electrons and scalar relativity (X2C).", "structures": "Shapes, conformers and spins were searched with the learned potential OrbMol-v2. The lowest few of each spin were then relaxed in PBE0-D3(BJ), which also gave the harmonic vibrations. That used x2c-TZVPPall on C and H, and the energies' basis on other atoms.", "energies": "Single points on those structures, each with a search for lower electronic states, in x2c-TZVPPall (quadruple zeta from K on) with added diffuse functions, and with no counterpoise correction. Open shells are unrestricted, and so is a singlet where that lowers it. Each species has the spin that is lowest in ωB97M-V, which is the main method. ωB97M(2) is a double hybrid. Its second-order term can fail badly for a partly filled d shell, above all in the first row.", "thermal_terms": "An ideal gas at 1 bar, of rigid rotors with PBE0-D3(BJ)'s unscaled harmonic vibrations. The entropy of modes under about 100 cm⁻¹ is damped by Grimme's formula. Only one conformer counts, so entropies and free energies of floppy molecules are rough. All the methods share these terms, and the spin–orbit shift.", "charges_and_bond_orders": "Intrinsic charges and spin populations come from the DFT code's own form of intrinsic atomic orbitals, and bond orders are Wiberg–Mayer indices in similar orbitals.", "spin_orbit_coupling": "Its shift is that of self-consistent two-component PBE0, in a triple-zeta basis with spin–orbit core potentials on heavy atoms. A light degenerate radical has its first-order lowering instead, and a free F, Cl or Br atom has its hydride's shift plus that lowering (an atom's from the DFT code's built-in PBE atom)."}, "check_against_measurements": "This reaction counts as unchecked, as the check had too few cases like it. On 30 measured transition metals' bond enthalpies (nearly all to F, Cl or methyl, and none of them to Zr or Hf), ωB97M-V is off by a mean of 18 kJ/mol (4.8%), and passes the marks that were set beforehand.", "check_of_the_search": "Of 139 random reactions that were searched again, with 2.5 times the effort and other random starts, 0 of 263 species and 2 of 32 saddles came out over 4 kJ/mol lower. The largest fall in a barrier was 41 kJ/mol (13%). The reaction enthalpies moved by a mean of 0.1 kJ/mol (0.04%). That leaves out 1 whose repeat hadn't ended.", "doubts": ["Some of these results are doubtful; see the notes after them."], "products_less_reactants": {"enthalpy_at_298_K_kJ_per_mol": {"ωB97M-V": 558.3, "PBE0-D3(BJ)": 517.4, "r²SCAN-D4": 510.4, "ωB97M(2)": 546.1}, "agreement": "The 4 values agree on its sign. They span 48 kJ/mol, or 9% of ωB97M-V's.", "its_parts_kJ_per_mol": {"ωB97M-V electronic energy": 566.5, "spin–orbit shift": -0.1, "PBE0-D3(BJ) zero-point energy": -8.1, "heating to 298 K": 0.0}, "PBE0-D3(BJ)_entropy_at_298_K_J_per_mol_K": 216, "ωB97M-V_Gibbs_energy_at_1_bar_kJ_per_mol": {"298 K": 494, "500 K": 448, "700 K": 403}, "D3(BJ)_dispersion's_part_of_PBE0's_value_kJ_per_mol": 28.1}, "the_broken_bond_in_PBE0-D3(BJ)": {"ligand": "mmp", "binds": "by 2 of its 2 possible donor atoms", "distances_Å": {"Y–O": [2.109, 2.506]}, "sum_of_those_bonds'_orders": 0.92, "ligand's_intrinsic_charge_e": -0.45, "ligand's_Bader_charge_e": -0.75, "electronic_energy_to_part_the_unrelaxed_fragments_kJ_per_mol": 557, "their_relaxation_afterwards_kJ_per_mol": {"the rest": -9, "the ligand": -23}}, "ceilings_on_the_rate": {"method": "A rough ceiling, as no path was searched: the equilibrium constant, times the rate at which the two products would rejoin if every collision of hard spheres 5 Å across did so, and at most kT/h. A barrier to rejoining, a change of spin or the need to line up makes the real rate lower, perhaps by powers of ten. It's the forward rate alone, in the high-pressure limit, so a small molecule at a reactor's pressure can be far slower, and a surface far faster. The rates aren't checked against measurements, and an error of 10 kJ/mol changes one 8-fold at 300 °C. The methods share their entropies, whose error can be tenfold too, and isn't in the spread.", "200 °C": {"log10_of_the_rate_per_s": {"ωB97M-V": -40.5, "PBE0-D3(BJ)": -36.0, "r²SCAN-D4": -35.2, "ωB97M(2)": -39.2}, "spread_across_methods_in_powers_of_ten": 5.3, "in_ωB97M-V": {"set_by": "the products' parting", "ΔH_kJ_per_mol": 556, "log10_of_the_prefactor_of_exp(−ΔH/RT)_per_s": 20.9}}, "300 °C": {"log10_of_the_rate_per_s": {"ωB97M-V": -29.7, "PBE0-D3(BJ)": -26.0, "r²SCAN-D4": -25.4, "ωB97M(2)": -28.6}, "spread_across_methods_in_powers_of_ten": 4.4, "in_ωB97M-V": {"set_by": "the products' parting", "ΔH_kJ_per_mol": 555, "log10_of_the_prefactor_of_exp(−ΔH/RT)_per_s": 20.9}}, "400 °C": {"log10_of_the_rate_per_s": {"ωB97M-V": -22.2, "PBE0-D3(BJ)": -19.0, "r²SCAN-D4": -18.5, "ωB97M(2)": -21.2}, "spread_across_methods_in_powers_of_ten": 3.7, "in_ωB97M-V": {"set_by": "the products' parting", "ΔH_kJ_per_mol": 554, "log10_of_the_prefactor_of_exp(−ΔH/RT)_per_s": 20.8}}}, "species": [{"species": "Y(mmp)3", "name": "tris(1-methoxy-2-methyl-2-propoxo)yttrium", "formula": "C15H33O6Y", "spin": "singlet", "starts_relaxed": {"by the learned potential": 32, "by DFT, until clearly higher": 3}, "in_PBE0-D3(BJ)": {"bonds_to_the_centre": [{"ligand": "mmp", "count": 1, "binds": "by 2 of its 2 possible donor atoms", "distances_Å": {"Y–O": [2.128, 2.458]}, "sum_of_those_bonds'_orders": 0.93, "ligand's_intrinsic_charge_e": -0.44}, {"ligand": "mmp", "count": 1, "binds": "by 2 of its 2 possible donor atoms", "distances_Å": {"Y–O": [2.121, 2.42]}, "sum_of_those_bonds'_orders": 0.94, "ligand's_intrinsic_charge_e": -0.44}, {"ligand": "mmp", "count": 1, "binds": "by 2 of its 2 possible donor atoms", "distances_Å": {"Y–O": [2.109, 2.506]}, "sum_of_those_bonds'_orders": 0.92, "ligand's_intrinsic_charge_e": -0.45}], "angles_degrees": {"O–Y–O": [70, 80, 81, 83, 93, 108, 110, 112, 116, 126, 128, 149, 151]}, "centre's_charge_e": {"intrinsic": 1.33, "Bader": 2.25}, "dipole_moment_D": 2.46, "highest_filled_level_eV": -6.38, "orbital_gap_eV": 6.07, "zero_point_energy_kJ_per_mol": 1250.4, "entropy_at_298_K_J_per_mol_K": 766, "strongest_harmonic_infrared_bands_[cm⁻¹,km/mol]": [[591, 183], [1010, 314], [1138, 369], [1208, 245], [1255, 217]], "atoms_Å": "Y 0.000 0.000 0.000; O -1.143 -1.296 -1.241; C -1.388 -1.038 -2.578; C -2.458 0.047 -2.723; C -1.835 -2.306 -3.298; C -0.081 -0.568 -3.218; O 0.516 0.416 -2.367; C 1.681 0.976 -2.935; H -2.137 0.978 -2.249; H -2.696 0.255 -3.770; H -3.368 -0.286 -2.221; H -2.780 -2.644 -2.870; H -1.096 -3.095 -3.153; H -1.980 -2.146 -4.370; H -0.238 -0.128 -4.209; H 0.615 -1.410 -3.307; H 1.431 1.533 -3.843; H 2.403 0.191 -3.184; H 2.123 1.644 -2.200; O -1.170 1.596 0.762; C -2.198 1.447 1.681; C -3.391 2.314 1.293; C -1.704 1.825 3.077; C -2.650 -0.017 1.669; O -1.480 -0.830 1.726; C -1.759 -2.217 1.766; H -3.094 3.364 1.313; H -4.237 2.182 1.973; H -3.712 2.071 0.278; H -2.497 1.761 3.826; H -1.329 2.850 3.058; H -0.888 1.166 3.379; H -3.184 -0.239 0.737; H -3.297 -0.261 2.520; H -2.369 -2.451 2.644; H -2.272 -2.528 0.852; H -0.803 -2.734 1.840; O 1.707 -0.838 0.913; C 2.856 -0.162 1.287; C 3.337 -0.636 2.655; C 3.952 -0.383 0.245; C 2.529 1.330 1.394; O 1.807 1.722 0.226; C 1.475 3.098 0.236; H 2.538 -0.521 3.390; H 4.216 -0.085 2.999; H 3.593 -1.694 2.596; H 4.123 -1.454 0.132; H 3.641 0.014 -0.723; H 4.893 0.095 0.530; H 1.893 1.509 2.271; H 3.430 1.948 1.481; H 0.825 3.330 1.082; H 0.930 3.314 -0.682; H 2.386 3.703 0.275"}}, {"species": "Y(mmp)2", "name": "bis(1-methoxy-2-methyl-2-propoxo)yttrium", "formula": "C10H22O4Y", "spin": "doublet", "⟨S²⟩_in_ωB97M-V": 0.75, "starts_relaxed": {"by the learned potential": 32, "by DFT, until clearly higher": 3}, "in_PBE0-D3(BJ)": {"bonds_to_the_centre": [{"ligand": "mmp", "count": 2, "binds": "by 2 of its 2 possible donor atoms", "distances_Å": {"Y–O": [2.072, 2.389]}, "sum_of_those_bonds'_orders": 1.07, "ligand's_intrinsic_charge_e": -0.4}], "angles_degrees": {"O–Y–O": [71, 88, 115, 142]}, "centre's_charge_e": {"intrinsic": 0.81, "Bader": 1.49}, "centre's_intrinsic_spin_population": 0.91, "dipole_moment_D": 4.71, "highest_filled_level_eV": -2.85, "orbital_gap_eV": 2.29, "zero_point_energy_kJ_per_mol": 833.6, "entropy_at_298_K_J_per_mol_K": 598, "strongest_harmonic_infrared_bands_[cm⁻¹,km/mol]": [[1004, 212], [1018, 119], [1128, 163], [1207, 189], [3037, 143]], "atoms_Å": "Y 0.000 0.000 0.000; O 1.013 1.800 -0.162; C 2.057 2.068 -1.045; C 3.397 1.789 -0.368; C 1.995 3.516 -1.514; C 1.877 1.158 -2.262; O 1.580 -0.158 -1.785; C 1.414 -1.104 -2.828; H 4.239 2.039 -1.018; H 3.469 2.387 0.541; H 3.474 0.737 -0.087; H 2.135 4.178 -0.659; H 2.768 3.740 -2.254; H 1.017 3.726 -1.952; H 1.032 1.504 -2.869; H 2.775 1.114 -2.887; H 1.200 -2.067 -2.365; H 0.578 -0.818 -3.472; H 2.334 -1.179 -3.413; O -1.510 -0.280 -1.391; C -2.808 0.218 -1.292; C -3.715 -0.816 -0.629; C -3.341 0.582 -2.672; C -2.748 1.492 -0.447; O -1.931 1.223 0.697; C -1.816 2.332 1.574; H -3.677 -1.743 -1.202; H -4.752 -0.474 -0.584; H -3.374 -1.032 0.385; H -2.663 1.282 -3.163; H -4.336 1.031 -2.621; H -3.402 -0.320 -3.282; H -2.284 2.304 -1.019; H -3.738 1.814 -0.106; H -2.803 2.614 1.949; H -1.350 3.176 1.060; H -1.186 2.024 2.408"}}, {"species": "mmp", "name": "1-methoxy-2-methyl-2-propoxyl radical", "formula": "C5H11O2", "smiles": "COCC(C)(C)[O]", "spin": "doublet", "⟨S²⟩_in_ωB97M-V": 0.755}], "notes_on_the_results": {"doubts": ["Without the double hybrid the functionals' values of the reaction energy still span 48 kJ/mol, and no CCSD(T) decides between them."]}, "run_times": ["search over shapes, conformers and spins, with the learned potential OrbMol-v2, 3 runs (18 to 55 atoms): 52 to 540 s each on 4 vCPUs (AMD EPYC, Intel Xeon).", "PBE0-D3(BJ) relaxations and vibrations, in the DFT code (55 atoms): 1,784 s on 32 vCPUs (Intel Xeon).", "single points in four functionals, with PBE0's charges and bond orders, in the DFT code (55 atoms): 670 s on 32 vCPUs (Intel Xeon).", "PBE0-D3(BJ) relaxations and vibrations, in the DFT code (37 atoms): 2,252 s on 16 vCPUs (AMD EPYC).", "single points in four functionals, with PBE0's charges and bond orders, in the DFT code (37 atoms): 778 s on 16 vCPUs (AMD EPYC).", "PBE0-D3(BJ) relaxations and vibrations, in the DFT code (18 atoms): 111 s on 8 vCPUs (AMD EPYC).", "single points in four functionals, with PBE0's charges and bond orders, in the DFT code (18 atoms): 78 s on 8 vCPUs (AMD EPYC).", "PBE0 single points without and with spin–orbit coupling, in the DFT code, 2 runs (37 to 55 atoms): 104 to 362 s each on 16 vCPUs (AMD EPYC).", "PBE0 single points without and with spin–orbit coupling, in the DFT code (18 atoms): 130 s on 4 vCPUs (AMD EPYC).", "PBE0-D3(BJ) single points of the two unrelaxed fragments, in the DFT code (37 atoms): 42 s on 16 vCPUs (AMD EPYC)."]}